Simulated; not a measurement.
{"formula": "Ni5AgGa4", "space_group": "P4/mmm", "property": "optical response and colour of a metal", "method": {"name": "r²SCAN", "program": "dft", "known_error": "In our tests on 21 metals, its reflectance near 633 nm missed the measured one by 4 percentage points in the median, but by 19 to 28 in copper, TiN and AuAl₂, and in an earlier test by 38 in VN."}, "notes": ["The spectrum is that of independent particles, without local fields or spin–orbit coupling. The free electrons' damping isn't calculated, but taken as 0.1 eV. The transitions between bands are smeared by 0.1 eV, and their lifetimes, which would smooth peaks and dips, are left out.", "A reflectance is a flat surface's at normal incidence, and the colour is that of its mirror reflection in daylight. They and ε are means over polarisations. The film is free-standing and has that mean ε, and the sunlight is AM1.5G. The sphere is far smaller than the wavelength, and a value for a range is a mean over photon energy.", "The lowest plasmon is taken as the first energy at which ε₁ rises through zero with an ε₂ under 2, or under 5 if that zero is sharp. The strongest peak of energy loss can lie far higher. Over 8 eV ε₁ often grazes zero, so the plasmon can be many eV wide, and another zero could have counted. Its energy hasn't been tested against measurement."], "structure": {"cell": {"a": 2.862, "c": 15.001}, "sites": [["Ni", "1a", 0, 0, 0], ["Ni", "2g", 0, 0, 0.1926], ["Ni", "2g", 0, 0, 0.3799], ["Ag", "1d", 0.5, 0.5, 0.5], ["Ga", "2h", 0.5, 0.5, 0.0968], ["Ga", "2h", 0.5, 0.5, 0.2917]], "relaxed_in": "r²SCAN", "starting_structure": "a calculated one from the Alexandria database"}, "values": {"unscreened_plasma_energy_of_free_electrons_eV": 6.19, "least_unscreened_plasma_energy_over_polarisations_eV": 5.91, "polarisation_of_plasmon_and_onset": "none, as they are those of the mean ε", "lowest_plasmon_eV": 14.38, "interband_onset_eV": null, "reflectance_percent": {"450 nm": 44, "550 nm": 47, "633 nm": 57, "650 nm": 58}, "permittivity_at_633_nm": {"ε1": -5.6, "ε2": 11}, "interband_ε2": {"0.5 eV": 42, "0.75 eV": 14, "1 eV": 12, "1.25 eV": 18, "1.5 eV": 19, "2 eV": 10, "3 eV": 6.6, "5 eV": 8.4}, "plasmonic_quality_−ε1/ε2_at_633_nm": 0.5, "colour_CIELAB": {"L*": 75, "a*": 4, "b*": 6, "C*": 8}, "sunlight_absorbed_by_an_opaque_piece_percent": 38, "daylight_through_a_10_nm_film_percent": 39, "width_of_hyperbolic_range_eV": 0.0, "absorption_of_a_small_sphere_in_water_um2_per_um3": {"400 to 700 nm": 26, "700 to 1350 nm": 6.1}, "mean_interband_ε2_from_800_to_2500_nm": 18}, "ground_state": {"method": "r²SCAN", "program": "dft", "energy_above_hull_meV_per_atom": 82, "magnetic_order": "none"}, "notes_on_the_results": {"notes": ["The free electrons' plasma energy is 6.19 eV (6.3 across c and 5.9 along c). The mean ε₁ first rises through zero at 3.00 eV, but with an ε₂ of 6.7 that is too damped to count as a plasmon. The lowest zero that is sharp, or has little loss, is the plasmon at 14.38 eV.", "Up to 8 eV, the mean ε₂ of the transitions between bands has local peaks of 20 at 1.4 eV, 13 at 4.5 eV and 12 at 6.0 eV. It is already over 1 at 0.3 eV, the lowest energy that is looked at, so no onset is given. A clear window, in which it stays under 1 just above the plasmon, is looked for only where the plasmon lies under 5 eV.", "Between 0.5 and 5 eV, a small sphere of it in water absorbs with its most prominent peak at 2.96 eV, where its cross-section for each volume is 37 μm² per μm³ and ε is −0.75 + 7.0i for the polarisation that absorbs most. By 5 eV that cross-section has risen further, to 49. The sphere's plasmon needs ε₁ near −3.5 and a small ε₂.", "From 4.67 eV to 4.91 eV, ε₁ is negative for one polarisation and positive for another, and that is the widest of several such stretches. But to count as hyperbolic it has to be larger in size than ε₂ in both, and no such range is 0.05 eV wide. Within that stretch it comes nearest at 4.76 eV, where ε is −0.88 + 11i across c and 1.2 + 8.1i along c."]}, "run_times": {"this_property": ["r²SCAN single point with independent-particle optics (10 atoms, 484 k-points, 242-point k-mesh for the optics, 148 bands, k·p interpolation between the k-points): 3.7 min on 4 vCPUs (Intel Xeon)."]}}